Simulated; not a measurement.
{"material": "amorphous Si₄₀Al₃₃B₂₇ oxide", "family": "silicate glasses and oxynitrides", "design": {"base": "B", "second": "Si", "second_percent": 40, "third": "Al", "third_percent": 33, "fourth": null, "fourth_percent": 0, "nitrogen": 0}, "nominal_atomic_percent": {"Al": 12.22, "B": 10.0, "O": 62.96, "Si": 14.81}, "method": "One cell of this glass, which learned potentials quenched from the melt and DFT then relaxed. One cell's values scatter about the glass's. Springs kept the hot anions from pairing. So fast a quench leaves more disorder than a real glass has, and the composition may really crystallise or unmix. VASP then calculated the cells in r²SCAN+rVV10 at one k-point, without spin. A cell counts as relaxed if no force is over 0.15 eV/Å. A learned potential proposes how the ions follow a strain or a field, and directions in which it slides are pinned. That can leave one cell's modulus a fifth too high. The moduli are Voigt's averages, an upper bound. Neighbours are counted within 1.32 times the cation's usual distance to its three nearest anions, and their means are over the cations. The mean bond length averages each kind of bond's median. The formation energy is from the elements' crystals and molecules, whose runs had their own cutoff and k-meshes, with no correction. The electrons' responses are plain r²SCAN's. The spectrum is of independent electrons on a finer mesh, with the empty bands raised by HSE06's shift. Tauc's line is fitted where α is 30,000 to 200,000 per cm, and no gap is given where it ends well below the cells' lowest transitions. The index is at 633 nm, from ε∞ in a finite field, with that spectrum's dispersion.", "check_against_measurements": {"summary": "Against measurements on dense films and bulk glasses of oxides and oxynitrides, this method's mean error, and its root-mean-square error in a change, were: density 1% low and 5% (45 cases); Young's modulus 18% low and 21% (29 cases); index 1% high and 3% (34 cases); dielectric constant κ 3% low and 37% (76 cases); Tauc gap 13% low and 23% (31 cases, and 1 with no value). Over amorphous materials of all sorts, they were 1% high and 2% for 50 bond lengths, and 1% high and 13% for 53 coordination numbers. No formation energy or thermal conductivity was compared.", "properties": {"density": {"bar": "met", "least_change_taken_as_resolved": "12%"}, "Young's modulus": {"bar": "missed, with an error in a change of 21% (23% among films), against a bar of 11% and 64% for predicting no change", "least_change_taken_as_resolved": "26%"}, "refractive index": {"bar": "missed, with an error in a change of 4.1% among films, against a bar of 3.5% and 19% for predicting no change", "least_change_taken_as_resolved": "7%"}, "dielectric constant κ": {"bar": "missed, with an error in a change of 37% (45% among films), against a bar of 15% and 90% for predicting no change", "least_change_taken_as_resolved": "57%"}, "Tauc gap": {"bar": "missed, with an error in a change of 23%, against a bar of 9% and 39% for predicting no change", "least_change_taken_as_resolved": "26%"}, "mean bond length": {"bar": "missed, with an error in a change of 2.7% among films, against a bar of 2% and 22% for predicting no change", "least_change_taken_as_resolved": "4%"}, "mean coordination number": {"bar": "missed, with an error in a change of 13% (15% among films), against a bar of 10% and 69% for predicting no change", "least_change_taken_as_resolved": "17%"}}}, "atoms_in_the_cell": {"Al": 12, "B": 10, "O": 63, "Si": 15}, "density_g_per_cm3": 2.471, "youngs_modulus_gpa": 73.691, "mean_coordination": 3.811, "mean_bond_length_angstrom": 1.616, "formation_energy_ev_per_atom": -2.893, "bulk_modulus_gpa": 46.093, "shear_modulus_gpa": 29.87, "failures": [], "structure_from_the_learned_potential": {"cubic_cell_side_angstrom": 10.793, "positions_angstrom": {"Al": [[5.104, 6.819, 9.7], [9.322, 1.0, 8.881], [1.152, 1.739, 4.884], [4.777, 0.92, 2.023], [1.391, 7.872, 7.764], [7.785, 5.268, 5.196], [8.158, 2.413, 0.56], [0.047, 4.54, 4.907], [0.273, 3.285, 2.034], [6.637, 2.486, 6.429], [4.75, 3.551, 0.008], [3.991, 0.674, 10.009]], "B": [[0.147, 1.385, 0.332], [6.777, 4.739, 10.546], [8.721, 4.445, 2.958], [4.686, 9.394, 0.222], [3.806, 2.57, 5.649], [1.885, 7.735, 2.502], [3.654, 8.951, 6.37], [8.124, 8.301, 0.683], [1.985, 1.385, 2.145], [2.131, 4.277, 0.182]], "O": [[3.779, 10.209, 6.926], [1.601, 8.404, 9.423], [5.699, 5.485, 10.767], [2.741, 1.64, 5.909], [7.711, 0.335, 8.869], [5.84, 1.849, 3.04], [7.811, 9.152, 10.472], [8.815, 9.898, 5.167], [6.641, 3.431, 0.233], [10.088, 4.272, 3.167], [3.276, 9.979, 0.002], [0.551, 0.132, 5.099], [8.037, 5.441, 3.475], [5.261, 7.595, 3.16], [7.175, 7.913, 1.568], [0.524, 7.836, 2.723], [7.24, 3.354, 4.884], [0.988, 4.332, 0.939], [10.002, 2.173, 1.066], [9.511, 9.839, 2.601], [1.454, 1.374, 0.854], [2.008, 4.33, 9.598], [7.392, 3.585, 7.535], [4.858, 8.101, 0.041], [0.199, 8.835, 6.88], [3.387, 1.342, 8.599], [3.656, 6.26, 8.969], [0.675, 6.314, 7.513], [4.519, 3.747, 9.085], [7.88, 5.035, 9.815], [8.762, 2.59, 9.581], [3.449, 3.538, 4.768], [9.528, 5.394, 5.777], [2.969, 4.595, 7.041], [5.451, 10.351, 10.045], [1.201, 2.114, 3.072], [8.848, 6.943, 7.811], [2.672, 7.651, 3.581], [8.332, 1.173, 3.631], [2.834, 8.019, 6.822], [4.434, 8.725, 5.261], [7.2, 0.869, 6.288], [4.11, 6.04, 5.018], [2.395, 7.809, 1.223], [3.319, 4.102, 0.824], [7.446, 0.818, 0.627], [8.035, 3.333, 2.345], [7.433, 9.034, 7.111], [3.118, 0.839, 2.559], [9.799, 4.484, 8.166], [10.619, 0.781, 9.991], [6.997, 6.517, 6.043], [4.575, 1.746, 0.454], [1.285, 0.324, 7.556], [9.565, 0.212, 7.261], [1.55, 5.336, 4.823], [9.41, 7.884, 0.868], [6.946, 9.736, 3.402], [5.163, 9.889, 1.629], [6.298, 7.2, 8.528], [0.666, 9.601, 0.825], [0.143, 2.95, 5.478], [4.942, 2.388, 6.278]], "Si": [[6.112, 8.732, 2.451], [7.341, 7.413, 7.366], [2.836, 0.644, 7.293], [8.09, 10.378, 6.557], [4.106, 7.477, 4.29], [1.946, 8.887, 0.078], [7.257, 2.368, 3.533], [10.418, 8.779, 1.768], [7.095, 10.573, 10.223], [0.223, 10.368, 6.568], [3.296, 4.73, 8.645], [8.425, 10.343, 3.68], [9.971, 5.888, 7.368], [8.411, 3.945, 8.718], [2.973, 4.97, 5.462]]}}, "structure_relaxed_by_dft": {"cubic_cell_side_angstrom": 10.774, "positions_angstrom": {"Al": [[5.079, 6.794, 9.688], [9.305, 0.997, 8.863], [1.151, 1.734, 4.869], [4.782, 0.924, 2.028], [1.39, 7.855, 7.753], [7.767, 5.266, 5.184], [8.145, 2.389, 0.576], [0.045, 4.542, 4.895], [0.262, 3.274, 2.037], [6.632, 2.492, 6.428], [4.744, 3.555, 0.022], [3.975, 0.686, 9.997]], "B": [[0.153, 1.369, 0.334], [6.768, 4.73, 10.55], [8.705, 4.456, 2.951], [4.672, 9.38, 0.214], [3.803, 2.566, 5.616], [1.887, 7.731, 2.515], [3.674, 8.936, 6.376], [8.119, 8.283, 0.652], [1.995, 1.382, 2.141], [2.105, 4.26, 0.171]], "O": [[3.792, 10.201, 6.926], [1.591, 8.393, 9.405], [5.676, 5.466, 10.763], [2.741, 1.625, 5.881], [7.684, 0.354, 8.832], [5.838, 1.854, 3.046], [7.802, 9.129, 10.413], [8.789, 9.866, 5.166], [6.63, 3.415, 0.247], [10.071, 4.269, 3.17], [3.261, 9.965, 10.768], [0.537, 0.132, 5.07], [8.022, 5.452, 3.467], [5.263, 7.581, 3.15], [7.171, 7.914, 1.548], [0.522, 7.817, 2.728], [7.244, 3.365, 4.886], [0.958, 4.316, 0.923], [9.981, 2.145, 1.082], [9.491, 9.819, 2.595], [1.467, 1.369, 0.846], [1.99, 4.297, 9.56], [7.378, 3.58, 7.547], [4.845, 8.087, 0.029], [0.201, 8.808, 6.856], [3.36, 1.353, 8.59], [3.63, 6.238, 8.957], [0.677, 6.299, 7.499], [4.515, 3.736, 9.072], [7.877, 5.029, 9.825], [8.751, 2.582, 9.584], [3.428, 3.526, 4.73], [9.505, 5.377, 5.773], [2.972, 4.568, 7.013], [5.432, 10.341, 10.016], [1.206, 2.114, 3.067], [8.823, 6.924, 7.805], [2.681, 7.686, 3.595], [8.338, 1.181, 3.632], [2.843, 8.013, 6.831], [4.463, 8.699, 5.274], [7.178, 0.874, 6.264], [4.115, 6.021, 5.001], [2.395, 7.795, 1.228], [3.299, 4.099, 0.816], [7.432, 0.794, 0.629], [8.025, 3.333, 2.346], [7.403, 9.018, 7.116], [3.124, 0.828, 2.563], [9.79, 4.473, 8.164], [10.599, 0.77, 9.97], [6.972, 6.509, 6.03], [4.567, 1.751, 0.463], [1.28, 0.317, 7.524], [9.544, 0.207, 7.246], [1.546, 5.343, 4.806], [9.407, 7.868, 0.845], [6.929, 9.736, 3.387], [5.151, 9.877, 1.617], [6.271, 7.167, 8.52], [0.669, 9.589, 0.837], [0.16, 2.956, 5.474], [4.94, 2.409, 6.251]], "Si": [[6.107, 8.722, 2.438], [7.313, 7.397, 7.36], [2.831, 0.648, 7.277], [8.062, 10.36, 6.556], [4.116, 7.464, 4.286], [1.941, 8.871, 0.081], [7.256, 2.372, 3.536], [10.398, 8.758, 1.769], [7.078, 10.549, 10.187], [0.211, 10.341, 6.539], [3.284, 4.707, 8.619], [8.412, 10.327, 3.678], [9.951, 5.874, 7.359], [8.402, 3.94, 8.725], [2.969, 4.958, 5.436]]}}, "run_times": ["melt and quench on the learned potential PET-MAD-S 1.6 (with VASP's single points, to correct its pressure), 6 runs (97 to 100 atoms): 5,468 to 7,754 s each on 4 vCPUs (AMD EPYC).", "r²SCAN+rVV10 relaxation in VASP, 6 runs (97 to 100 atoms): 265 to 537 s each on 16 vCPUs (AMD EPYC, Intel Xeon).", "r²SCAN response to a field in VASP, 4 runs (97 to 100 atoms): 791 to 2,331 s each on 16 vCPUs (AMD EPYC, Intel Xeon).", "r²SCAN response to a field in VASP (again, by damped steps, as the Born charges had missed their sum rule), 2 runs (97 to 100 atoms): 1,678 to 1,699 s each on 16 vCPUs (AMD EPYC).", "r²SCAN+rVV10 force constants in VASP, 4 runs (97 to 100 atoms): 537 to 809 s each on 16 vCPUs (AMD EPYC, Intel Xeon).", "r²SCAN+rVV10 elastic constants in VASP, 6 runs (97 to 100 atoms): 559 to 1,005 s each on 16 vCPUs (AMD EPYC, Intel Xeon).", "HSE06 levels in VASP, 4 runs (97 to 100 atoms): 124 to 164 s each on 16 vCPUs (AMD EPYC, Intel Xeon).", "r²SCAN optical spectrum in VASP, 4 runs (97 to 100 atoms): 280 to 561 s each on 16 vCPUs (AMD EPYC, Intel Xeon)."]}